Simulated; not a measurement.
{"formula": "GaCrF3", "space_group": "P-1", "property": "altermagnetism and spin splitting", "method": {"name": "r²SCAN+U+rVV10 (U = 1 eV on Cr)", "program": "dft", "known_error": "Its classing of a given order agreed with a second analysis for all 137 antiferromagnets in our tests, so it is as sure as the calculated order and structure."}, "notes": ["These values belong to the calculated collinear order, which may well not be the real one, and another order would have others.", "The remaining notes are on the crystal's structure and ground state.", "In our tests on five chlorides and bromides, the gap in r²SCAN with a U was up to 1.5 eV too narrow. We have tested no fluoride, whose gap may be several eV too narrow.", "r²SCAN+U+rVV10 can choose the wrong magnetic order, or give one to a crystal that really has none."], "caution": "The crystal's structure or ground state is in some doubt; see the notes after the results.", "structure": {"cell": {"a": 4.451, "b": 5.165, "c": 7.376, "alpha": 97.05, "beta": 103.78, "gamma": 111.83}, "sites": [["Ga", "2i", 0.1889, 0.1917, 0.3938], ["Cr", "2i", 0.3332, 0.6957, 0.0425], ["F", "2i", 0.2995, 0.8808, 0.2783], ["F", "2i", 0.1637, 0.9183, 0.883], ["F", "2i", 0.543, 0.465, 0.1711]], "relaxed_in": "r²SCAN+U+rVV10 (U = 1 eV on Cr)", "starting_structure": "a calculated one from the Alexandria database"}, "values": {"is_altermagnet": false, "largest_spin_moment_within_a_sphere_μB": 2.9}, "ground_state": {"method": "r²SCAN+U+rVV10", "program": "dft", "energy_above_hull_meV_per_atom": 210, "magnetic_order": "antiferromagnetic"}, "notes_on_the_results": {"notes": ["In the calculated order, spins are opposed in all of the Cr–Cr pairs at 2.76 Å and in all at 3.01 Å. The real crystal's pattern can be another.", "It isn't an altermagnet, since an inversion takes one spin's atoms to the other's, which makes the two spins' bands the same at every k-point. None of the orders that were searched is one.", "The remaining notes are on the crystal's structure and ground state.", "The crystal's relaxation moved far from the starting structure."]}}